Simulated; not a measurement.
{"formula": "NaCo(CO3)(SO4)", "space_group": "P1", "property": "relaxed structure and formation energy", "method": {"name": "r²SCAN+U (U = 2.3 eV on Co)", "program": "dft", "known_error": "On oxides and halides with a U in our tests, it missed measured formation enthalpies by 0.03 eV per atom and volumes by 1% on average. Its competing phases and elements may have used any of our builds. Put on one zero, their energies agreed within 0.13 meV per atom in nine of ten, but about one magnetic run in fifty ended in another state."}, "notes": ["DFT took every step of the relaxation. No distortion of lower symmetry was looked for, except any that an order of spins or orbitals brings, so the crystal may be unstable against one.", "The hull is built from a list of measured and predicted phases of these elements, in the same method. Most of those were relaxed by a learned potential and then loosely by DFT, which in a few left the potential's cell as it was.", "The energies of the metals with a U, and of O₂, F₂ and Cl₂, each have a shift that is fitted to measured formation enthalpies.", "A label such as Na1 counts that element's sites, in the structure's order.", "Its gap is called direct or indirect in the zone of the magnetic cell, which is twice as large as the crystal's primitive cell and folds its bands.", "In our tests on oxides, the gap in r²SCAN with a U missed measured ones by 0.5 eV on average, and was about as often too wide as too narrow.", "r²SCAN+U can choose the wrong magnetic order, or give one to a crystal that really has none.", "With a U, an order of the d orbitals can distort a crystal far more than it really does."], "caution": "Some of these results are doubtful; see the notes after them.", "values": {"formation_energy_eV_per_atom": -1.543, "energy_above_hull_meV_per_atom": 82, "band_gap_eV": 1.06, "gap_is_direct": true, "least_direct_gap_eV": 1.06, "density_g_per_cm3": 2.69, "volume_Å3_per_atom": 13.36, "magnetic_order": "antiferromagnetic", "kind_of_order_is_decided_in_this_method": false, "net_moment_μB_per_formula_unit": 0.0, "dimensions_of_bonding": 3, "is_polar": true, "nearest_neighbours_Å": {"C–O": 1.22, "S–O": 1.46, "Co–O": 1.93, "Na–O": 2.25}, "neighbours": {"Na1": "5 O at 2.26 to 2.62 Å", "Na2": "7 O at 2.25 to 2.82 Å", "Co1 and Co2": "6 O at 1.93 to 2.19 Å [CoO₆ octahedron, uneven bonds, angles 65 to 104°]", "C1 and C2": "3 O at 1.22 to 1.32 Å", "S1 and S2": "4 O at 1.46 to 1.49 Å", "O1, O2, O7 and O12": "1 S at 1.46 to 1.49 Å and 1 Co at 1.96 to 2.07 Å (S–O–Co 131 to 139°)", "O3, O4, O10 and O11": "1 C at 1.29 to 1.32 Å, 1 Co at 1.93 to 2.06 Å (C–O–Co 89 to 94°) and 1 Na at 2.33 to 2.50 Å", "O5 and O6": "1 S at 1.47 to 1.48 Å, 1 Co at 2.01 to 2.19 Å and 1 Na at 2.42 to 2.43 Å", "O8": "1 C at 1.24 Å and 2 Na at 2.25 and 2.62 Å", "O9": "1 S at 1.49 Å, 1 Co at 2.03 Å (S–O–Co 133°) and 1 Na at 2.82 Å", "O13": "1 C at 1.22 Å and 1 Na at 2.26 Å", "O14": "1 S at 1.49 Å, 1 Co at 2.10 Å (S–O–Co 130°) and 2 Na at 2.58 and 2.74 Å"}, "shortest_distances_of_other_pairs_Å": {"Co–C": 2.37, "Na–C": 2.79, "Na–Co": 3.13}, "lowest_mixture_of_other_formulas": [{"formula": "Na6Co(SO4)4", "space_group": "P2_1/c", "share_of_atoms": 0.409, "formation_energy_eV_per_atom": -1.949, "structure_is_from": "the Materials Project"}, {"formula": "CoCO3", "space_group": "R-3c", "share_of_atoms": 0.227, "formation_energy_eV_per_atom": -1.523, "structure_is_from": "the Materials Project"}, {"formula": "CoSO4", "space_group": "Cmcm", "share_of_atoms": 0.182, "formation_energy_eV_per_atom": -1.553, "structure_is_from": "the Materials Project"}, {"formula": "CO2", "space_group": "Pa-3", "share_of_atoms": 0.136, "formation_energy_eV_per_atom": -1.463, "structure_is_from": "the Materials Project"}, {"formula": "O2", "share_of_atoms": 0.045}], "energy_above_that_mixture_meV_per_atom": 82, "lower_form_from_a_second_start": {"space_group": "P2_1", "cell": {"a": 4.981, "b": 6.575, "c": 9.019, "beta": 91.19}, "sites": [["Na", "2a", 0.2134, 0, 0.227], ["Co", "2a", 0.2277, 0.7967, 0.6512], ["C", "2a", 0.3275, 0.7936, 0.9097], ["S", "2a", 0.2917, 0.2883, 0.5759], ["O", "2a", 0.087, 0.7853, 0.8492], ["O", "2a", 0.1449, 0.2793, 0.4313], ["O", "2a", 0.2158, 0.4703, 0.6609], ["O", "2a", 0.2367, 0.11, 0.6666], ["O", "2a", 0.377, 0.8088, 0.0425], ["O", "2a", 0.4145, 0.8023, 0.4559], ["O", "2a", 0.4946, 0.2862, 0.1946]]}}, "structure": {"cell": {"a": 4.978, "b": 6.392, "c": 9.38, "alpha": 98.38, "beta": 93.41, "gamma": 93.82}, "sites": [["Na", "1a", 0, 0, 0], ["Na", "1a", 0.4643, 0.5781, 0.6292], ["Co", "1a", 0.3847, 0.7002, 0.2014], ["Co", "1a", 0.9633, 0.2715, 0.5], ["C", "1a", 0.5133, 0.7485, 0.9626], ["C", "1a", 0.9063, 0.2765, 0.7491], ["S", "1a", 0.4413, 0.2406, 0.2809], ["S", "1a", 0.9135, 0.7499, 0.4237], ["O", "1a", 0.0412, 0.6651, 0.2909], ["O", "1a", 0.0427, 0.9554, 0.4894], ["O", "1a", 0.1357, 0.3144, 0.6936], ["O", "1a", 0.2647, 0.7037, 0.9874], ["O", "1a", 0.304, 0.0357, 0.215], ["O", "1a", 0.3181, 0.3254, 0.4155], ["O", "1a", 0.4115, 0.3892, 0.1738], ["O", "1a", 0.6012, 0.7694, 0.8446], ["O", "1a", 0.6204, 0.764, 0.3885], ["O", "1a", 0.6726, 0.7786, 0.0824], ["O", "1a", 0.7103, 0.2534, 0.6468], ["O", "1a", 0.7322, 0.2209, 0.3148], ["O", "1a", 0.8785, 0.2599, 0.8755], ["O", "1a", 0.9381, 0.6014, 0.5312]], "relaxed_in": "r²SCAN+U (U = 2.3 eV on Co)", "before_relaxation": {"source": "a calculated one from the Materials Project", "space_group": "P2_1", "cell": {"a": 5.16, "b": 6.646, "c": 8.946, "beta": 92.06}, "sites": [["Na", "2a", 0.2343, 0, 0.2685], ["Co", "2a", 0.2172, 0.2153, 0.8445], ["C", "2a", 0.2759, 0.2366, 0.5827], ["S", "2a", 0.2768, 0.7252, 0.9276], ["O", "2a", 0.0503, 0.2329, 0.6468], ["O", "2a", 0.1389, 0.7358, 0.0721], ["O", "2a", 0.1963, 0.5442, 0.8413], ["O", "2a", 0.2216, 0.9023, 0.833], ["O", "2a", 0.3086, 0.2337, 0.4463], ["O", "2a", 0.4364, 0.2104, 0.0351], ["O", "2a", 0.4629, 0.24, 0.6876]]}}, "notes_on_the_results": {"notes": ["The crystal's relaxation began in space group P2_1 with 22 atoms in the primitive cell, and didn't keep that symmetry.", "Through its 5 O, Na1 shares edges with 1 Co and 1 C, and corners with 1 Na (Na–O–Na 146°), 1 Co, 2 C and 1 S. Through its 7 O, Na2 shares a face with 1 Co, edges with 1 Co and 1 S, and corners with 3 Na, 1 Co, 3 C and 2 S. Through its 6 O, Co1 shares edges with 1 Na and 1 C, and corners with 2 Na and 4 S. Through its 6 O, Co2 shares a face with 1 Na, edges with 1 Na and 1 C, and corners with 4 S. Through its 3 O, C1 shares edges with 1 Na and 1 Co, and corners with 2 Na. Through its 3 O, C2 shares an edge with 1 Co, and corners with 3 Na. Through its 4 O, S1 shares corners with 2 Na and 4 Co. Through its 4 O, S2 shares an edge with 1 Na, and corners with 1 Na and 4 Co.", "Started from a learned potential's guess instead, DFT relaxes the crystal into another form, with space group P2_1 and 13.42 Å³ per atom, which is 7 meV per atom lower, and which the energy above the hull doesn't count. That form is antiferromagnetic, with moments of up to 2.21 μB within atomic spheres.", "Neighbours in that form: Na has 6 O at 2.25 to 2.63 Å [1 more O at 3.00 Å]. Co has 6 O at 1.93 to 2.15 Å [CoO₆ octahedron, uneven bonds, angles 67 to 107°]. C has 3 O (1 at 1.22 and 2 at 1.31 Å). S has 4 O at 1.46 to 1.50 Å. O1 and O7 have 1 C at 1.31 Å, 1 Co at 1.93 to 1.94 Å (C–O–Co 92°) and 1 Na at 2.37 to 2.49 Å. O2, O3 and O6 have 1 S at 1.47 to 1.50 Å, 1 Co at 1.99 to 2.15 Å and 1 Na at 2.39 to 2.63 Å. O4 has 1 S at 1.46 Å and 1 Co at 2.07 Å (S–O–Co 140°). O5 has 1 C at 1.22 Å and 1 Na at 2.25 Å. The shortest Co–C distance is 2.37 Å and Na–Co 3.15 Å.", "The other values and the later notes are of the crystal, and not of that form.", "The formation energy is relative to bcc Na, Co's fitted energy, graphite, orthorhombic S₈ and O₂'s fitted energy.", "No other structure of this formula was found to lie lower.", "Occupations of the d shells' natural orbitals, out of 1 for each spin, with U = 2.3 eV on Co: Co2, majority 1.00 × 3, 0.99, 0.75 and minority 1.00, 0.99, 0.20, 0.14, 0.06; Co1, majority 1.00 × 3, 0.99 × 2 and minority 1.00, 0.52, 0.20, 0.12, 0.08.", "The electrons with a U may settle in several states, and this is the lowest that a search found in this cell. The orbitals with a U have less symmetry than the starting structure, and the atoms were free to follow."]}, "run_times": {"relaxation_and_ground_state": ["The learned potential PET-OMat, first guess at the structure, which DFT may not use (22 atoms): 9 s on 4 vCPUs (AMD EPYC).", "r²SCAN+U single point, 9 runs (22 atoms): from 9 s (24 k-points, light settings) to 79 s (36 k-points, spin-polarised) on 4 vCPUs, summing to 5.5 min.", "r²SCAN+U single point, 52 runs: from 9 s (22 atoms, 24 k-points, spin-polarised, light settings) to 3.5 min (44 atoms, 80 k-points, spin-polarised) on 16 vCPUs, summing to 30 min.", "r²SCAN+U search for the lowest filling of the orbitals, 3 runs (22 atoms, 12 k-points, spin-polarised, light settings): 5.0 to 10 min each on 4 vCPUs (Intel Xeon), summing to 21 min.", "r²SCAN+U search for the lowest filling of the orbitals, 2 runs (44 atoms, 6 k-points, spin-polarised, light settings): 36 to 42 s each on 16 vCPUs (Intel Xeon).", "r²SCAN+U relaxation, 12 runs: from 11 s (22 atoms, 36 k-points, 4 steps) to 3.6 min (22 atoms, 36 k-points, spin-polarised, 16 steps) on 16 vCPUs, summing to 12 min.", "r²SCAN+U single point with band energies, 3 runs (44 atoms, 80 k-points, spin-polarised): from 2.4 min (bands at 15 k-points) to 4.2 min (bands at 101 k-points) on 16 vCPUs (Intel Xeon), summing to 11 min.", "Together these used 16 vCPU-hours."]}}